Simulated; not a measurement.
{"formula": "Co2AlB2", "space_group": "Cmmm", "property": "magnetic moments under pressure", "method": {"name": "r²SCAN, from cells of slightly less and more volume with the shape and atoms relaxed, at 0 K", "program": "dft", "known_error": "In our tests of r²SCAN on three strongly magnetic metals, the net moment's fall with pressure was within 12% of the measured one in two of them, but three times too small in YFe₂, and in 29 crystals whose d ln m/d ln V was 1 or more, another meta-GGA found no magnetic order in half, and typically differed by a factor of two in the rest."}, "notes": ["The remaining notes are on the crystal's structure and ground state.", "r²SCAN puts the magnetic metals Cr, Fe and Co too low in energy beside many of their compounds, so one that has been made can seem unstable, most of all where that element is among its competing phases.", "r²SCAN can give a metal moments that are too large, or that the real one lacks, and can choose the wrong order."], "values": {"log_moment_slope_with_log_volume": 2.54, "hydrostatic_bulk_modulus_GPa": 227}, "structure": {"cell": {"a": 2.952, "b": 11.223, "c": 2.669}, "sites": [["Co", "4i", 0, 0.1459, 0], ["Al", "2c", 0.5, 0, 0.5], ["B", "4j", 0, 0.2932, 0.5]], "relaxed_in": "r²SCAN", "starting_structure": "a calculated one from the Open Quantum Materials Database"}, "ground_state": {"method": "r²SCAN", "program": "dft", "energy_above_hull_meV_per_atom": 69, "magnetic_order": "antiferromagnetic"}, "notes_on_the_results": {"notes": ["With 2% less and more volume (steps of 0.02 in ln V), and the shape and atoms relaxed, in the same magnetic order, the pressure changes by +4.74 and −4.33 GPa, which is a bulk modulus of 227 GPa. Each 1% of volume changes a by 0.24%, b by 0.35% and c by 0.40%.", "The integral of the spin density's size, which is 0.26 μB per atom, changes by −4.97% when squeezed and by +5.18% when stretched, so d ln m/d ln V is 2.54."]}, "run_times": {"this_property": ["r²SCAN relaxation in a fixed cell, 7 runs (10 atoms, 980 k-points, spin-polarised): from 18 s to 25 s (both of those: 3 steps) on 16 vCPUs (AMD EPYC), summing to 2.5 min."]}}